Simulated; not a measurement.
{"material": "TiRu on 3C-SiC(001)", "family": "contacts to silicon carbide", "design": {"semiconductor": "3C-SiC", "face": "(001)", "contact": "TiRu"}, "name": "TiRu on 3C-SiC(001)", "semiconductor": "3C-SiC", "semiconductor_face": "(001)", "contact": "TiRu", "contact_structure": "relaxed from COD 1537946", "contact_space_group": "Pm-3m", "spin": "none, so any magnetic order is left out", "terminating_element": null, "segregated_element": null, "method": "Periodic cells of alternating semiconductor and contact, each with two interfaces and its own orientation of the contact, which takes the strain. The learned potential PET-MAD chose each cell's endings and arrangement. Our DFT code then relaxed all but the semiconductor's middle in r²SCAN (PAW, 480 eV). A barrier joins r²SCAN's Fermi level to the bulk's HSE06 band edges through the electrostatic potential in that middle, with spin–orbit coupling in the valence edge. It and the interface energy are means of the cell's two interfaces. The interface energy is against the bulk semiconductor and the strained contact, whose strain energy is the learned potential's, at the chemical potentials given, which are in the middle of any range that is left free, and against the pure element for any added atoms. That with no reservoir has each cell at the potentials that favour it least, of those that the two crystals allow. A relaxation has settled once its forces are under 0.12 eV/Å and the next step promises under 0.03 eV, or once they are under 0.35 eV/Å and two steps have gained under 0.03 eV.", "check_against_measurements": {"summary": "This method failed its comparison with measurements on such contacts. Against 8 published barriers of cleanly laid or reacted contacts on bare 6H-SiC, it was 0.39 eV off (root mean square), and 0.18 eV too high on average. Seven more, on oxygen-covered 3C-SiC, were 0.71 eV too low. Over all 15, the difference between two contacts was 0.51 eV off, which is worse than the 0.41 eV of predicting none, and had the right sign in only 12 of 23 pairs that differ by 0.2 eV or more. Most compounds, and interface energies, are unchecked. The calculated gaps are 0.11 to 0.14 eV under the measured ones in Hara's thesis (Kyoto University). So these values are this method's, and aren't known to be a real contact's.", "properties": {}}, "notes": ["with one cell, the barrier is that of the arrangement found, and another search could give a different one", "every interface is clean and at 0 K; the search lets the outer 3 to 4 Å of each crystal mix, which for a reactive metal can take up most or all of the contact, as that may be only 11 Å thick", "the search is short and can miss the lowest arrangement, and the barriers have no image lowering or band bending", "the k-mesh is shifted to leave out the zone's centre, so states at a band's very edge aren't sampled; a negative barrier means that the Fermi level lies in the band, and its size is rough", "VASP supplied the band edges' small steps from the k-mesh to the true extrema, and the spin–orbit shift"], "electron_barrier_eV": 1.32, "hole_barrier_eV": 0.9, "hse06_band_gap_eV": 2.22, "interface_energy_J_per_m2": 1.61, "interface_energy_with_no_reservoir_J_per_m2": 2.63, "values_are": "means over the cells", "cells_without_a_result": 0, "barrier_standard_error_eV": 0.27, "barrier_standard_error_is": "from the 0.27 eV by which such a contact's cells usually scatter", "chemical_potentials_against_the_elements_eV": {"Si": -0.36, "C": -0.36, "Ti": -0.85, "Ru": -0.85}, "cells": [{"contact_face": "(100)", "contact_strains_percent": [0.4, 0.4], "area_angstrom2": 37.9, "formula": "C36Ru20Si40Ti16", "electron_barrier_eV": 1.32, "hole_barrier_eV": 0.9, "interface_energy_J_per_m2": 1.61, "k_mesh": [4, 4, 1], "largest_force_eV_per_angstrom": 0.095, "relaxation_settled": true, "thickest_mixed_layer_angstrom": 0.0, "contact_atoms": 36, "contact_atoms_over_3.6_angstrom_from_the_semiconductors": 28, "structure_from_the_learned_potential": {"lattice_angstrom": [[6.157, 0.0, 0.0], [0.0, 6.157, 0.0], [-3.07, -3.089, 35.511]], "species": ["Ru", "Ru", "Ru", "Ru", "Ti", "Ti", "Ti", "Ti", "Ru", "Ru", "Ru", "Ru", "Si", "Si", "Si", "Si", "C", "C", "C", "C", "Si", "Si", "Si", "Si", "C", "C", "C", "C", "Si", "Si", "Si", "Si", "C", "C", "C", "C", "Si", "Si", "Si", "Si", "C", "C", "C", "C", "Si", "Si", "Si", "Si", "C", "C", "C", "C", "Si", "Si", "Si", "Si", "C", "C", "C", "C", "Si", "Si", "Si", "Si", "C", "C", "C", "C", "Si", "Si", "Si", "Si", "C", "C", "C", "C", "Si", "Si", "Si", "Si", "C", "C", "C", "C", "Si", "Si", "Si", "Si", "Ru", "Ru", "Ru", "Ru", "Ti", "Ti", "Ti", "Ti", "Ru", "Ru", "Ru", "Ru", "Ti", "Ti", "Ti", "Ti", "Ru", "Ru", "Ru", "Ru", "Ti", "Ti", "Ti", "Ti"], "cartesian_positions_angstrom": [[3.081, 1.544, -15.252], [0.003, 1.544, -15.252], [3.081, 4.623, -15.252], [0.003, 4.623, -15.252], [4.62, 6.164, -13.586], [1.541, 3.085, -13.586], [1.541, 6.164, -13.586], [4.62, 3.085, -13.586], [3.08, 4.626, -12.247], [3.08, 1.548, -12.247], [0.002, 1.548, -12.247], [0.002, 4.626, -12.247], [1.54, 4.624, -10.371], [1.54, 1.545, -10.371], [4.619, 1.546, -10.371], [4.619, 4.624, -10.371], [1.539, 0.005, -9.248], [4.617, 3.084, -9.248], [1.538, 3.084, -9.248], [4.617, 0.005, -9.248], [3.078, 0.004, -8.178], [3.078, 3.083, -8.178], [6.157, 3.083, -8.178], [-0.0, 0.004, -8.178], [3.079, 4.622, -7.079], [3.078, 1.543, -7.08], [6.156, 1.543, -7.08], [6.157, 4.622, -7.08], [1.539, 4.62, -5.993], [1.539, 1.542, -5.993], [4.618, 4.62, -5.993], [4.618, 1.541, -5.993], [1.539, 0.002, -4.898], [1.539, 3.081, -4.898], [4.618, 0.002, -4.898], [4.617, 3.08, -4.898], [3.079, 3.079, -3.81], [3.079, 0.0, -3.81], [6.157, 3.079, -3.81], [6.157, 0.0, -3.81], [3.079, 4.618, -2.721], [3.079, 1.539, -2.721], [6.157, 4.618, -2.721], [6.157, 1.539, -2.721], [4.618, 1.539, -1.633], [4.618, 4.618, -1.633], [1.539, 1.539, -1.633], [1.539, 4.618, -1.633], [4.618, 3.079, -0.544], [4.618, 0.0, -0.544], [1.539, 3.079, -0.544], [1.539, 0.0, -0.544], [0.0, 0.0, 0.544], [0.0, 3.079, 0.544], [3.079, 0.0, 0.544], [3.079, 3.079, 0.544], [0.0, 1.539, 1.633], [0.0, 4.618, 1.633], [3.079, 1.539, 1.633], [3.079, 4.618, 1.633], [1.539, 4.618, 2.721], [1.539, 1.539, 2.721], [4.618, 4.618, 2.721], [4.618, 1.539, 2.721], [1.539, 0.0, 3.81], [1.539, 3.079, 3.81], [4.618, 0.0, 3.81], [4.618, 3.079, 3.81], [3.079, 3.077, 4.905], [3.079, -0.002, 4.905], [6.157, 3.077, 4.905], [6.157, -0.002, 4.906], [3.078, 1.537, 5.992], [6.157, 1.538, 5.992], [3.078, 4.616, 5.992], [6.156, 4.615, 5.992], [4.618, 1.535, 7.09], [4.618, 4.614, 7.09], [1.539, 4.614, 7.09], [1.539, 1.535, 7.09], [4.618, 3.074, 8.161], [1.539, 3.075, 8.161], [4.617, -0.004, 8.161], [1.539, 6.153, 8.161], [6.157, 3.074, 9.283], [3.078, 3.074, 9.283], [3.078, 6.152, 9.283], [6.157, 6.152, 9.283], [0.008, 1.534, 11.157], [0.008, 4.612, 11.157], [3.087, 1.534, 11.157], [3.087, 4.612, 11.157], [1.55, 3.071, 12.494], [1.55, -0.008, 12.494], [4.628, 6.149, 12.494], [4.628, 3.071, 12.494], [0.011, 1.529, 14.16], [3.09, 1.529, 14.16], [3.09, 4.608, 14.16], [0.011, 4.608, 14.16], [1.551, 6.147, 15.65], [1.551, 3.069, 15.65], [4.63, 6.147, 15.65], [4.63, 3.069, 15.65], [3.091, 1.53, 17.21], [3.091, 4.609, 17.21], [0.012, 1.53, 17.21], [0.012, 4.609, 17.21], [1.551, 6.149, 18.767], [1.551, 3.071, 18.767], [4.629, 6.149, 18.767], [4.629, 3.071, 18.767]]}, "structure_relaxed_in_r2scan": {"lattice_angstrom": [[6.157, 0.0, 0.0], [0.0, 6.157, 0.0], [-3.068, -3.09, 35.461]], "species": ["Ru", "Ru", "Ru", "Ru", "Ti", "Ti", "Ti", "Ti", "Ru", "Ru", "Ru", "Ru", "Si", "Si", "Si", "Si", "C", "C", "C", "C", "Si", "Si", "Si", "Si", "C", "C", "C", "C", "Si", "Si", "Si", "Si", "C", "C", "C", "C", "Si", "Si", "Si", "Si", "C", "C", "C", "C", "Si", "Si", "Si", "Si", "C", "C", "C", "C", "Si", "Si", "Si", "Si", "C", "C", "C", "C", "Si", "Si", "Si", "Si", "C", "C", "C", "C", "Si", "Si", "Si", "Si", "C", "C", "C", "C", "Si", "Si", "Si", "Si", "C", "C", "C", "C", "Si", "Si", "Si", "Si", "Ru", "Ru", "Ru", "Ru", "Ti", "Ti", "Ti", "Ti", "Ru", "Ru", "Ru", "Ru", "Ti", "Ti", "Ti", "Ti", "Ru", "Ru", "Ru", "Ru", "Ti", "Ti", "Ti", "Ti"], "cartesian_positions_angstrom": [[3.08, 1.544, -15.256], [0.001, 1.544, -15.256], [3.08, 4.622, -15.256], [0.001, 4.622, -15.256], [4.618, 6.162, -13.643], [1.54, 3.083, -13.643], [1.54, 6.162, -13.643], [4.618, 3.083, -13.643], [3.079, 4.621, -12.255], [3.079, 1.543, -12.255], [0.001, 1.543, -12.255], [0.001, 4.621, -12.255], [1.54, 4.621, -10.369], [1.54, 1.542, -10.37], [4.618, 1.542, -10.369], [4.618, 4.621, -10.369], [1.539, 0.003, -9.262], [4.618, 3.081, -9.262], [1.54, 3.081, -9.263], [4.618, 0.003, -9.263], [3.079, 0.002, -8.172], [3.079, 3.081, -8.172], [6.157, 3.081, -8.172], [-0.0, 0.002, -8.172], [3.078, 4.62, -7.084], [3.078, 1.541, -7.084], [6.157, 1.541, -7.084], [6.157, 4.619, -7.084], [1.539, 4.619, -5.992], [1.539, 1.541, -5.993], [4.618, 4.619, -5.992], [4.618, 1.54, -5.992], [1.539, 0.001, -4.902], [1.539, 3.079, -4.902], [4.618, 0.001, -4.902], [4.618, 3.079, -4.902], [3.079, 3.079, -3.81], [3.079, 0.0, -3.81], [6.157, 3.079, -3.81], [6.157, 0.0, -3.81], [3.079, 4.618, -2.721], [3.079, 1.539, -2.721], [6.157, 4.618, -2.721], [6.157, 1.539, -2.721], [4.618, 1.539, -1.633], [4.618, 4.618, -1.633], [1.539, 1.539, -1.633], [1.539, 4.618, -1.633], [4.618, 3.079, -0.544], [4.618, 0.0, -0.544], [1.539, 3.079, -0.544], [1.539, 0.0, -0.544], [0.0, 0.0, 0.544], [0.0, 3.079, 0.544], [3.079, 0.0, 0.544], [3.079, 3.079, 0.544], [0.0, 1.539, 1.633], [0.0, 4.618, 1.633], [3.079, 1.539, 1.633], [3.079, 4.618, 1.633], [1.539, 4.618, 2.721], [1.539, 1.539, 2.721], [4.618, 4.618, 2.721], [4.618, 1.539, 2.721], [1.539, 0.0, 3.81], [1.539, 3.079, 3.81], [4.618, 0.0, 3.81], [4.618, 3.079, 3.81], [3.079, 3.078, 4.901], [3.078, -0.001, 4.9], [6.157, 3.078, 4.901], [6.157, -0.001, 4.9], [3.078, 1.538, 5.993], [6.157, 1.538, 5.993], [3.078, 4.617, 5.993], [6.157, 4.617, 5.993], [4.618, 1.539, 7.081], [4.618, 4.616, 7.081], [1.539, 4.616, 7.082], [1.539, 1.538, 7.081], [4.618, 3.077, 8.174], [1.539, 3.077, 8.173], [4.618, -0.001, 8.173], [1.539, 6.156, 8.173], [6.157, 3.077, 9.281], [3.078, 3.077, 9.281], [3.079, 6.155, 9.281], [6.157, 6.155, 9.281], [0.007, 1.536, 11.167], [0.007, 4.615, 11.167], [3.086, 1.536, 11.167], [3.086, 4.615, 11.167], [1.55, 3.075, 12.557], [1.55, -0.004, 12.557], [4.629, 6.154, 12.557], [4.629, 3.075, 12.557], [0.012, 1.534, 14.17], [3.09, 1.534, 14.17], [3.09, 4.613, 14.17], [0.012, 4.613, 14.171], [1.551, 6.151, 15.65], [1.551, 3.073, 15.65], [4.63, 6.151, 15.65], [4.63, 3.073, 15.65], [3.09, 1.533, 17.188], [3.09, 4.612, 17.188], [0.012, 1.533, 17.188], [0.012, 4.612, 17.188], [1.551, 6.151, 18.726], [1.551, 3.072, 18.726], [4.63, 6.151, 18.726], [4.63, 3.072, 18.726]]}}], "notes_on_the_results": {"notes": ["the search could add or remove atoms at the chemical potentials given, as if from a reservoir, and the interface energy includes what that gained; had the two crystals been their only source, with pure elements left over, the same cells would give 2.63 J/m², or less if those elements reacted in turn"]}, "run_times": ["structure search with the learned potential PET-MAD, 2 runs (112 to 159 atoms): 634 to 764 s each on 16 vCPUs (AMD EPYC).", "r²SCAN relaxation in our DFT code (112 atoms): 38 s on 16 vCPUs (AMD EPYC).", "r²SCAN single point in our DFT code (112 atoms): 148 s on 16 vCPUs (AMD EPYC)."]}